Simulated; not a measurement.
{"formula": "Mn(BH4)2", "space_group": "I4_1/acd", "property": "magnetocrystalline anisotropy and orbital moments", "method": {"name": "r²SCAN with spin–orbit coupling, in the projected form, by second variation, without the spins' canting", "program": "dft", "known_error": "On insulators with first-row d³ or high-spin d⁵ ions in our tests, it missed the measured anisotropy by up to 0.35 meV per magnetic atom. On eight of those in the DFT code, second variation missed by up to 0.13 meV, which was half of that crystal's measured value, and gave the wrong sign for one with a tiny anisotropy. r²SCAN has no unique form for spins that can tilt. On 60 random magnets with small cells, in the DFT code but with older PAW data and coarser k-meshes, the spin–orbit part in its multicollinear form, which we trust less, differed from the projected form's by a median of 21%, and had the other sign for 6."}, "notes": ["These values belong to the calculated collinear order, which may well not be the real one, and another order would have others.", "In the calculated order, spins are opposed in half of the Mn–Mn pairs at 4.89 Å and in all at 5.43 Å. The real crystal's pattern can be another.", "The anisotropy is for 0 K, and includes the dipolar energy.", "The remaining notes are on the crystal's structure and ground state.", "r²SCAN can choose the wrong magnetic order, or give one to a crystal that really has none."], "caution": "Some of these results are doubtful; see the notes after them.", "structure": {"origin_choice": 2, "cell": {"a": 7.684, "c": 12.105}, "sites": [["Mn", "8a", 0, 0.25, 0.375], ["B", "16e", 0.0213, 0, 0.25], ["H", "32g", 0.0742, 0.0071, 0.831], ["H", "32g", 0.115, 0.1271, 0.2377]], "relaxed_in": "r²SCAN", "starting_structure": "a calculated one from the Materials Cloud three-dimensional crystals database, as copied in the data set Massive Atomic Diversity"}, "values": {"anisotropy_constant_MJ_per_m3": -0.01, "anisotropy_energy_meV_per_magnetic_atom": -0.0058, "easy_plane_at_right_angles_to": "c", "direction_is_clear_of_the_known_error": false}, "ground_state": {"method": "r²SCAN", "program": "dft", "energy_above_hull_meV_per_atom": 0, "magnetic_order": "antiferromagnetic"}, "notes_on_the_results": {"notes": ["Spin–orbit coupling is added to the collinear state by second variation. In r²SCAN the spin moments within atomic spheres are Mn ±3.97 μB. Without spin–orbit coupling, and on a rough k-mesh, the gap is about 3.6 eV.", "The spins come out lying in the plane at right angles to c. Along c they cost 0.0058 meV per magnetic atom more, so K = −0.0103 MJ/m³. K is less than semilocal functionals usually miss by in an insulator, so which direction is easier isn't settled.", "In meV per magnetic atom, the energy along a less that along c is made of −0.0066 from spin–orbit coupling in second variation and +0.0009 from the dipolar fields between the atoms (without a sample's shape). Half the change in each element's spin–orbit energy is Mn −0.0064, B −0.0001, H +0.0000. That splits what two elements cause together equally between them, and would add up to the first part if second order were exact.", "Orbital moments projected on orthogonalised (Löwdin) atomic orbitals are all under 0.002 μB.", "The dipolar part is summed over the spin density of the run without spin–orbit coupling. It leaves out each atom's field on itself, taking an atom to be all the points that lie nearest to it. With touching spheres as the atoms, it would be +0.0043 meV per magnetic atom, in place of +0.0009.", "In its projected form, r²SCAN sees the spin density only along the direction that is being tested, so a tilt of the spins away from that direction has no exchange field. Symmetry lets the spins cant when they lie along some of these directions. The projected form leaves out the energy of that canting, which can exceed the whole anisotropy, and reverse its sign. Second variation in the multicollinear form, which includes canting but can also give an ion a false anisotropy, above all one of spin ½, would make the whole energy along a less that along c −0.0196 meV per magnetic atom, in place of −0.0058.", "The finest k-mesh has 216 points, with a smearing of 0.05 eV. The directions are compared by their free energies at that smearing. The PAW data and the cutoff, of 561 eV, are the defaults of the DFT code.", "The remaining notes are on the crystal's structure and ground state.", "Without a U, the gap in r²SCAN of a compound with moments on an open d shell can be several times too narrow."]}, "run_times": {"this_property": ["r²SCAN single point (44 atoms, 3×3×3 k-mesh, spin-polarised): 13 s on 4 vCPUs (Intel Xeon).", "NumPy and SciPy, dipolar sum over the spin density: 78 s on 4 vCPUs (Intel Xeon).", "r²SCAN single point with force-theorem magnetic anisotropy, continued from the converged state, 2 runs (44 atoms, 3×3×3 k-mesh, 6×6×6 k-mesh for the non-self-consistent bands, spin-polarised): 2.4 to 3.3 min each on 4 vCPUs (Intel Xeon).", "Together these used 29 vCPU-minutes."]}}